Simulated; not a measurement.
{"subject": "A step of wet etching: the Si–O bond of Si(OH)₂–O in the ring Si(OH)₂O(SiH₂O)₃, attacked in water by water, with 3 further water molecules", "context": "The cluster is a free molecule that stands for one site of SiO₂, with no lattice to hold it. The etchant is met in rinses and every aqueous bath. Clusters and etchants are crossed systematically, so this needn't be a workable etch, and one step's rate isn't a film's etch rate.", "cluster_smiles": "O[Si:1]1(O)O[SiH2]O[SiH2]O[SiH2][O:2]1", "etchant_smiles": "[OH2:3]", "numbered_atoms": "1 is the centre, 2 leaves it, and 3 or an atom like it attacks. Protons on N, O, S and halogens are free to move, so the names are of the starting forms.", "total_charge": 0, "method": {"search": "A learned potential (OrbMol-v2), with a correction for the solvent that we fitted to DFT, searched at random for the complexes, intermediates and saddles, with protons passing directly or by way of the other molecules. It kept only paths on which the named etchant breaks the named bond, though a water may bind the centre too, and which leave the cluster's other bonds whole. So an attack by another of the molecules, on another bond or on a capping group may be faster. Most of that search ran on a quicker network that we taught to copy the potential, which then refined the lowest. All structures are closed shells, so no path by way of radicals, or of the solid's own electrons and holes, was searched.", "structures_and_vibrations": "B3LYP-D4 in PySCF, in a C-PCM continuum of water with SMD's radii (but at least 2 Å for metals), then converged the lowest candidates, followed each saddle downhill to both its ends by relaxations in short steps, and gave the vibrations, by differences of its forces. Its basis is def2-SVP on H to F, and def2-TZVP on heavier atoms without the main groups' f functions, with diffuse functions on N, chalcogens and halogens. Every structure, vibration and energy here is from DFT or beyond. ", "energies": "Final energies are single points by PySCF, in the def2-TZVPD basis with density fitting, in SMD's continuum of water at 25 °C, with SMD18's radii for Br and I and at least 2 Å for each metal. Elements past Kr have def2's scalar-relativistic core potentials, and there is no other relativity, no spin–orbit coupling and no counterpoise correction. The second continuum is C-PCM, with 1.2 times the van der Waals radii (1.32 Å for H, and at least 2.4 Å for metals) and no surface tensions. The values in a vacuum are on the same structures. There most ions with two or more negative charges don't bind their last electrons, which only the basis holds in. CCSD(T) is a composite estimate of its basis limit in a vacuum, with ωB97M-V's solvation energy added: Hartree–Fock in quadruple zeta, MP2's correlation extrapolated from triple and quadruple zeta (both by PySCF), and Psi4's DLPNO-CCSD(T) less its local MP2 in triple zeta, with its normal cut-offs, but for a tight one on pairs and looser ones on triples. The bases are jun-cc-pV(n+d)Z for H, B to F and Al to Cl, cc-pwCVnZ for the d block, and aug-cc-pwCVnZ less its highest diffuse shell for the heavier p block, with core potentials from Cu on. The d block's outer cores and the heavier p block's d shells are correlated, and other cores are frozen. On 14 small reactions of ours, the local approximation was 0.014 eV (0.6% of their mean size) from canonical CCSD(T) on average, and at most 0.04 eV (3%), and bound every complex a little too weakly.", "charges_and_bond_orders": "Charges, Wiberg's bond orders (both in intrinsic atomic orbitals) and frontier levels are ωB97M-V's in SMD. Atoms are numbered by their lines in that point's own structure, and angles are in degrees.", "free_energies": "A free energy adds to each method's energy the zero-point and thermal terms of a rigid rotor and harmonic oscillator, with Grimme's free-rotor entropy for soft modes, at 1 mol/L. Each state is the lowest arrangement that was found for it, with no symmetry number or entropy of conformers, so values are for one bond. Changes of conformer and of hydrogen bonds, the moves of protons away from an intermediate's centre or within the reactants' and products' complexes, and a metal's uptake of water are all taken to be fast.", "barriers_and_rates": "The barrier is the largest rise in free energy along the path, from the separate reactants, their complex, or any intermediate that is reached before that rise's top. B3LYP-D4, with estimated thermal terms, judges which minima off the path are so reached. But where such a minimum seemed deep enough to raise the barrier, and its way in lay within about 30 kJ/mol of that top, ωB97M-V at 25 °C settles it for all methods. Every method's barrier is along the path that is lowest by ωB97M-V, which needn't be its own lowest. Rates are Eyring's, with no tunnelling or recrossing. The continuum is that of pure water at 25 °C at every temperature, which is a rough stand-in for a hot or concentrated bath, and its own entropy is counted in the energy. Bringing molecules together costs a gas's entropy here, so a barrier from the separate reactants probably grows too fast with temperature, by roughly 15 kJ/mol in 100 K, and these rates give no reliable activation energy."}, "known_errors": "These calculations missed their check against measurements, in every method. On 31 measured rates of molecules in water, ωB97M-V's barriers are 13 kJ/mol (17%) off on average, which is over a hundredfold in rate. It orders 49 of 53 clearly different pairs of molecules' rates rightly, but its differences are about as far off as the measured ones are large. Against 19 etch rates of Si, Ge and their compounds, each taken as one site's barrier, it's 27 kJ/mol (30%) off, and orders only 16 of 21 clear pairs rightly, so it doesn't predict selectivities. Its 22 activation energies are 30 kJ/mol (51%) too low on average. No molecule tested an oxidation, fluoride's attack on Si, or any bond of Si or Ge but Si–O, and nothing tested HfO₂, ZrO₂, a low-k film or any III–V compound but AlN. For Si–O bonds, ωB97M-V's barriers are 13 kJ/mol (19%) too high on average for four methylsiloxanes with H₃O⁺ and OH⁻, but 30 (30%) too low against six etch rates of silica. In our own tests, three new searches in place of the one, with an earlier and less thorough way of following them up, moved 102 barriers by 4 kJ/mol (6%) on average, 13 of them by over 10, and by at most 26. Converging and vibrating the structures again in a triple-zeta basis on every atom moved 21 smaller cases' barriers by 1.2 kJ/mol (1.4%) on average, and by at most 4. The forces leave out the grid's response. Adding it, on a finer grid, moved 34 structures' free energies by 0.3 kJ/mol on average (0.4% of a typical barrier), and by at most 3.", "separate_reactants": {"about": "The zero of every level is the cluster alone at 1 mol/L, and the etchant together with its waters at 13.8 mol/L, which is pure water's 55.3 shared among such clusters, each in the continuum.", "cluster": {"centre": "Si2", "centre's_charge": 1.97, "centre's_neighbours": [{"atoms": "Si2–O10", "group": "O(Si), which leaves", "length_ang": 1.622, "bond_order": 0.71, "charge": -1.02, "hydrogen_bonds_accepted": 0}, {"atoms": "Si2–O1", "group": "OH", "length_ang": 1.634, "bond_order": 0.75, "charge": -0.91, "hydrogen_bonds_accepted": 0, "angle_from_the_leaving_atom": 105}, {"atoms": "Si2–O3", "group": "OH", "length_ang": 1.631, "bond_order": 0.76, "charge": -0.91, "hydrogen_bonds_accepted": 0, "angle_from_the_leaving_atom": 111}, {"atoms": "Si2–O4", "group": "O(Si)", "length_ang": 1.618, "bond_order": 0.72, "charge": -1.02, "hydrogen_bonds_accepted": 0, "angle_from_the_leaving_atom": 111}], "highest_filled_eV": -10.744, "lowest_empty_eV": 0.69, "imaginary_modes_counted_as_real_per_cm": ["8i"]}, "etchant_with_its_waters": {"molecules": "4 H₂O", "highest_filled_eV": -11.552}}, "mechanism": "associative: the centre takes a new group, and the bond breaks afterwards", "lowest_path_found": [{"point": "the reactants' complex", "molecules": "Si₄H₈O₆ + 4 H₂O", "free_energy_at_25_C_kJ_per_mol": {"ωB97M-V": 12.9, "PBE0-D3(BJ)": 9.7, "r²SCAN-D4": 7.8, "LC-ωPBE-D3(BJ)": 13.8, "ωB97M-V in C-PCM": 13.4}, "energy_without_thermal_terms_by_ωB97M-V_kJ_per_mol": -43.1, "centre": "Si2", "centre's_charge": 1.94, "centre's_neighbours": [{"atoms": "Si2–O10", "group": "O(Si), which leaves", "length_ang": 1.629, "bond_order": 0.7, "charge": -1.02, "hydrogen_bonds_accepted": 0}, {"atoms": "Si2–O1", "group": "OH", "length_ang": 1.638, "bond_order": 0.73, "charge": -0.91, "hydrogen_bonds_accepted": 1, "angle_from_the_leaving_atom": 109}, {"atoms": "Si2–O3", "group": "OH", "length_ang": 1.622, "bond_order": 0.79, "charge": -0.93, "hydrogen_bonds_accepted": 0, "angle_from_the_leaving_atom": 110}, {"atoms": "Si2–O4", "group": "O(Si)", "length_ang": 1.624, "bond_order": 0.72, "charge": -1.01, "hydrogen_bonds_accepted": 0, "angle_from_the_leaving_atom": 110}]}, {"point": "saddle 1", "what": "Between the two ends of its descents, Si2–O13 forms.", "unstable_mode_per_cm": "97i", "that_mode_mostly_changes": ["Si2–O13"], "free_energy_at_25_C_kJ_per_mol": {"ωB97M-V": 52.1, "PBE0-D3(BJ)": 59.1, "r²SCAN-D4": 52.7, "LC-ωPBE-D3(BJ)": 55.0, "ωB97M-V in C-PCM": 54.4}, "energy_without_thermal_terms_by_ωB97M-V_kJ_per_mol": -5.5, "centre": "Si2", "centre's_charge": 1.88, "centre's_neighbours": [{"atoms": "Si2–O10", "group": "O(Si), which leaves", "length_ang": 1.639, "bond_order": 0.69, "charge": -1.01, "hydrogen_bonds_accepted": 0}, {"atoms": "Si2–O1", "group": "OH", "length_ang": 1.645, "bond_order": 0.74, "charge": -0.9, "hydrogen_bonds_accepted": 0, "angle_from_the_leaving_atom": 116}, {"atoms": "Si2–O3", "group": "OH", "length_ang": 1.648, "bond_order": 0.75, "charge": -0.9, "hydrogen_bonds_accepted": 0, "angle_from_the_leaving_atom": 117}, {"atoms": "Si2–O4", "group": "O(Si)", "length_ang": 1.695, "bond_order": 0.61, "charge": -1.01, "hydrogen_bonds_accepted": 1, "angle_from_the_leaving_atom": 100}, {"atoms": "Si2–O13", "group": "OH₂", "length_ang": 2.244, "bond_order": 0.23, "charge": -0.74, "hydrogen_bonds_accepted": 0, "angle_from_the_leaving_atom": 80}]}, {"point": "intermediate 1", "what": "an adduct", "molecules": "Si₄H₁₀O₇ + 3 H₂O", "free_energy_at_25_C_kJ_per_mol": {"ωB97M-V": 51.1, "PBE0-D3(BJ)": 55.1, "r²SCAN-D4": 49.4, "LC-ωPBE-D3(BJ)": 53.3, "ωB97M-V in C-PCM": 53.8}, "energy_without_thermal_terms_by_ωB97M-V_kJ_per_mol": -7.4, "centre": "Si2", "centre's_charge": 1.89, "centre's_neighbours": [{"atoms": "Si2–O10", "group": "O(Si), which leaves", "length_ang": 1.645, "bond_order": 0.68, "charge": -1.01, "hydrogen_bonds_accepted": 0}, {"atoms": "Si2–O1", "group": "OH", "length_ang": 1.664, "bond_order": 0.7, "charge": -0.87, "hydrogen_bonds_accepted": 1, "angle_from_the_leaving_atom": 116}, {"atoms": "Si2–O3", "group": "OH", "length_ang": 1.654, "bond_order": 0.74, "charge": -0.91, "hydrogen_bonds_accepted": 0, "angle_from_the_leaving_atom": 119}, {"atoms": "Si2–O4", "group": "O(Si)", "length_ang": 1.686, "bond_order": 0.62, "charge": -1.02, "hydrogen_bonds_accepted": 0, "angle_from_the_leaving_atom": 99}, {"atoms": "Si2–O13", "group": "OH₂", "length_ang": 2.131, "bond_order": 0.27, "charge": -0.72, "hydrogen_bonds_accepted": 0, "angle_from_the_leaving_atom": 81}], "imaginary_modes_counted_as_real_per_cm": ["41i"]}, {"point": "saddle 2", "what": "Between the two ends of its descents, H26 moves from O12 to O14 and H30 moves from O14 to O13.", "unstable_mode_per_cm": "586i", "that_mode_mostly_changes": ["O13–H30", "O14–H30"], "free_energy_at_25_C_kJ_per_mol": {"ωB97M-V": 83.4, "PBE0-D3(BJ)": 75.0, "r²SCAN-D4": 67.5, "LC-ωPBE-D3(BJ)": 78.5, "ωB97M-V in C-PCM": 91.1}, "energy_without_thermal_terms_by_ωB97M-V_kJ_per_mol": 23.9, "note": "By ωB97M-V, with the thermal terms, it lies under a neighbouring minimum, and so is no barrier from that side.", "centre": "Si2", "centre's_charge": 1.87, "centre's_neighbours": [{"atoms": "Si2–O10", "group": "O(Si), which leaves", "length_ang": 1.686, "bond_order": 0.62, "charge": -1.01, "hydrogen_bonds_accepted": 0}, {"atoms": "Si2–O1", "group": "OH", "length_ang": 1.699, "bond_order": 0.65, "charge": -0.87, "hydrogen_bonds_accepted": 1, "angle_from_the_leaving_atom": 117}, {"atoms": "Si2–O3", "group": "OH", "length_ang": 1.682, "bond_order": 0.71, "charge": -0.92, "hydrogen_bonds_accepted": 0, "angle_from_the_leaving_atom": 116}, {"atoms": "Si2–O4", "group": "O(Si)", "length_ang": 1.777, "bond_order": 0.54, "charge": -1.03, "hydrogen_bonds_accepted": 0, "angle_from_the_leaving_atom": 92}, {"atoms": "Si2–O12", "group": "OH", "length_ang": 1.783, "bond_order": 0.53, "charge": -0.86, "hydrogen_bonds_accepted": 1, "angle_from_the_leaving_atom": 93}], "other_changing_bonds": [{"atoms": "O12–H26", "length_ang": 1.454, "bond_order": 0.23}, {"atoms": "O13–H30", "length_ang": 1.246, "bond_order": 0.39}, {"atoms": "O14–H26", "length_ang": 1.052, "bond_order": 0.61}, {"atoms": "O14–H30", "length_ang": 1.174, "bond_order": 0.45}]}, {"point": "intermediate 2", "what": "an adduct", "molecules": "Si₄H₉O₇⁻ + H₃O⁺ + 2 H₂O", "free_energy_at_25_C_kJ_per_mol": {"ωB97M-V": 87.1, "PBE0-D3(BJ)": 80.9, "r²SCAN-D4": 75.1, "LC-ωPBE-D3(BJ)": 84.0, "ωB97M-V in C-PCM": 95.9}, "energy_without_thermal_terms_by_ωB97M-V_kJ_per_mol": 17.8, "centre": "Si2", "centre's_charge": 1.87, "centre's_neighbours": [{"atoms": "Si2–O10", "group": "O(Si), which leaves", "length_ang": 1.689, "bond_order": 0.61, "charge": -1.01, "hydrogen_bonds_accepted": 0}, {"atoms": "Si2–O1", "group": "OH", "length_ang": 1.711, "bond_order": 0.62, "charge": -0.85, "hydrogen_bonds_accepted": 1, "angle_from_the_leaving_atom": 116}, {"atoms": "Si2–O3", "group": "OH", "length_ang": 1.683, "bond_order": 0.71, "charge": -0.92, "hydrogen_bonds_accepted": 0, "angle_from_the_leaving_atom": 117}, {"atoms": "Si2–O4", "group": "O(Si)", "length_ang": 1.78, "bond_order": 0.54, "charge": -1.03, "hydrogen_bonds_accepted": 0, "angle_from_the_leaving_atom": 92}, {"atoms": "Si2–O12", "group": "OH", "length_ang": 1.762, "bond_order": 0.56, "charge": -0.89, "hydrogen_bonds_accepted": 1, "angle_from_the_leaving_atom": 94}]}, {"point": "saddle 3", "what": "Between the two ends of its descents, Si2–O10 breaks and H25 moves from O12 to O10.", "unstable_mode_per_cm": "586i", "that_mode_mostly_changes": ["O12–H25", "O10–H25"], "free_energy_at_25_C_kJ_per_mol": {"ωB97M-V": 86.1, "PBE0-D3(BJ)": 84.3, "r²SCAN-D4": 76.1, "LC-ωPBE-D3(BJ)": 84.1, "ωB97M-V in C-PCM": 90.4}, "energy_without_thermal_terms_by_ωB97M-V_kJ_per_mol": 25.9, "note": "By ωB97M-V, with the thermal terms, it lies under a neighbouring minimum, and so is no barrier from that side.", "centre": "Si2", "centre's_charge": 1.86, "centre's_neighbours": [{"atoms": "Si2–O10", "group": "OH(Si), which leaves", "length_ang": 1.894, "bond_order": 0.41, "charge": -0.91, "hydrogen_bonds_accepted": 0}, {"atoms": "Si2–O1", "group": "OH", "length_ang": 1.671, "bond_order": 0.69, "charge": -0.89, "hydrogen_bonds_accepted": 0, "angle_from_the_leaving_atom": 84}, {"atoms": "Si2–O3", "group": "OH", "length_ang": 1.73, "bond_order": 0.62, "charge": -0.95, "hydrogen_bonds_accepted": 0, "angle_from_the_leaving_atom": 175}, {"atoms": "Si2–O4", "group": "O(Si)", "length_ang": 1.69, "bond_order": 0.62, "charge": -1.01, "hydrogen_bonds_accepted": 1, "angle_from_the_leaving_atom": 88}, {"atoms": "Si2–O11", "group": "OH", "length_ang": 1.679, "bond_order": 0.7, "charge": -0.87, "hydrogen_bonds_accepted": 1, "angle_from_the_leaving_atom": 86}], "other_changing_bonds": [{"atoms": "O10–H25", "length_ang": 1.204, "bond_order": 0.41}, {"atoms": "O12–H25", "length_ang": 1.215, "bond_order": 0.41}]}, {"point": "the products' complex", "molecules": "Si₄H₁₀O₇ + 3 H₂O", "free_energy_at_25_C_kJ_per_mol": {"ωB97M-V": 26.6, "PBE0-D3(BJ)": 23.1, "r²SCAN-D4": 22.2, "LC-ωPBE-D3(BJ)": 25.4, "ωB97M-V in C-PCM": 33.1}, "energy_without_thermal_terms_by_ωB97M-V_kJ_per_mol": -31.3, "centre": "Si2", "centre's_charge": 1.93, "centre's_neighbours": [{"atoms": "Si2–O10", "group": "OH(Si), which leaves", "length_ang": 3.447, "bond_order": 0, "charge": -0.9, "hydrogen_bonds_accepted": 1}, {"atoms": "Si2–O1", "group": "OH", "length_ang": 1.642, "bond_order": 0.72, "charge": -0.91, "hydrogen_bonds_accepted": 1}, {"atoms": "Si2–O3", "group": "OH", "length_ang": 1.628, "bond_order": 0.78, "charge": -0.92, "hydrogen_bonds_accepted": 0}, {"atoms": "Si2–O4", "group": "O(Si)", "length_ang": 1.638, "bond_order": 0.69, "charge": -1.02, "hydrogen_bonds_accepted": 0}, {"atoms": "Si2–O13", "group": "OH", "length_ang": 1.623, "bond_order": 0.79, "charge": -0.94, "hydrogen_bonds_accepted": 0}]}], "barrier": {"at_25_C_kJ_per_mol": {"ωB97M-V": 87.1, "PBE0-D3(BJ)": 84.3, "r²SCAN-D4": 76.1, "LC-ωPBE-D3(BJ)": 84.1, "ωB97M-V in C-PCM": 95.9}, "range_over_the_methods_kJ_per_mol": 19.8, "that_range_as_percent_of_ωB97M-V's_barrier": 23, "by_ωB97M-V_it_runs": "from the separate reactants to intermediate 2", "its_parts_by_ωB97M-V_kJ_per_mol": {"energy_in_a_vacuum": 26.2, "the_continuum": -8.4, "zero_point_energy": 14.4, "thermal_enthalpy": -5.9, "minus_T_times_entropy": 60.8}, "the_same_rise_by_the_structures'_B3LYP-D4_kJ_per_mol": 89.1}, "rates": [{"celsius": 25, "barrier_by_ωB97M-V_kJ_per_mol": 87.1, "log10_of_the_rate_per_second_in_pure_water": {"ωB97M-V": -2.5, "PBE0-D3(BJ)": -2.0, "r²SCAN-D4": -0.5, "LC-ωPBE-D3(BJ)": -1.9, "ωB97M-V in C-PCM": -4.0}}, {"celsius": 80, "barrier_by_ωB97M-V_kJ_per_mol": 98.3, "log10_of_the_rate_per_second_in_pure_water": {"ωB97M-V": -1.7, "PBE0-D3(BJ)": -1.2, "r²SCAN-D4": 0.0, "LC-ωPBE-D3(BJ)": -1.2, "ωB97M-V in C-PCM": -3.0}}, {"celsius": 160, "barrier_by_ωB97M-V_kJ_per_mol": 114.8, "log10_of_the_rate_per_second_in_pure_water": {"ωB97M-V": -0.9, "PBE0-D3(BJ)": -0.5, "r²SCAN-D4": 0.5, "LC-ωPBE-D3(BJ)": -0.5, "ωB97M-V in C-PCM": -1.9}}], "net_reaction": {"about": "That bond's reaction with the neutral reagent, between separate molecules in the continuum with no explicit water, each at 1 mol/L but for water, which is pure. Against eight measured equilibria, ωB97M-V's net reactions are 28 kJ/mol (109%) too favourable for the four in which HF replaces a borate's OH, and 6 (47%) off on average for the rest.", "smiles": "O + O[Si]1(O)O[SiH2]O[SiH2]O[SiH2]O1 >> O[SiH2]O[SiH2]O[SiH2]O[Si](O)(O)O", "free_energy_at_25_C_kJ_per_mol": {"ωB97M-V": 27.7, "PBE0-D3(BJ)": 26.9, "r²SCAN-D4": 25.2, "LC-ωPBE-D3(BJ)": 29.2, "CCSD(T)": 32.8, "ωB97M-V in C-PCM": 27.3}, "energy_without_thermal_terms_by_ωB97M-V_kJ_per_mol": -7.5}, "other_saddles_or_held_points": {"about": "These are the structures' own B3LYP-D4 energies, with no thermal terms, above the reactants' complex. None is on the paths above.", "list": [{"between": ["the reactants' complex", "intermediate 2"], "is_a_saddle": true, "energy_kJ_per_mol": 81.3, "changing_bonds_ang": ["O–H 1.46", "O–H 1.25", "O–H 1.05", "O–H 1.17"]}, {"between": ["the products' complex", "intermediate 1"], "is_a_saddle": true, "energy_kJ_per_mol": 99.8, "changing_bonds_ang": ["Si–O 1.84", "O–H 1.55", "O–H 1.22", "O–H 1.02", "O–H 1.20", "O–H 1.02", "O–H 1.54"]}]}, "starts_in_the_search": 9643, "series": ["Si(OH)₂ in a ring of O and SiH₂, in which what changes is the ring's size", "Si(OH)₂–O in the ring Si(OH)₂O(SiH₂O)₃ with each etchant"], "structures_ang": {"the separate cluster": ["O -2.211 0.746 1.467", "Si -0.635 1.121 1.252", "O -0.137 2.342 2.213", "O -0.339 1.629 -0.256", "Si 0.154 1.433 -1.803", "O 0.907 -0.010 -1.973", "Si 0.904 -1.643 -1.851", "O 0.409 -2.089 -0.355", "Si 0.445 -1.830 1.262", "O 0.181 -0.243 1.573", "H -2.886 1.430 1.338", "H -0.275 2.275 3.170", "H -1.032 1.480 -2.681", "H 1.126 2.494 -2.123", "H -0.047 -2.215 -2.824", "H 2.286 -2.110 -2.078", "H 1.777 -2.171 1.799", "H -0.627 -2.641 1.869"], "the reactants' complex": ["O 1.076 -1.012 -0.735", "Si 1.070 0.614 -0.935", "O 2.559 1.258 -0.949", "O 0.380 0.916 -2.374", "Si -0.895 0.580 -3.350", "O -2.232 0.324 -2.440", "Si -3.277 0.876 -1.304", "O -2.460 1.594 -0.085", "Si -1.210 1.760 0.957", "O 0.189 1.293 0.256", "O -1.387 -1.764 0.397", "O 2.299 -1.698 1.558", "O -0.091 -1.722 2.818", "O 3.839 0.582 1.318", "H 1.578 -1.363 0.050", "H 3.103 1.097 -0.129", "H -0.627 -0.657 -4.108", "H -1.095 1.744 -4.235", "H -4.158 1.895 -1.910", "H -4.042 -0.276 -0.794", "H -1.449 0.931 2.154", "H -1.102 3.190 1.306", "H -1.763 -2.597 0.077", "H -0.585 -1.615 -0.148", "H 2.735 -2.557 1.668", "H 1.479 -1.726 2.122", "H -0.643 -1.759 1.997", "H -0.307 -0.867 3.222", "H 3.339 -0.237 1.545", "H 3.674 1.194 2.052"], "saddle 1": ["O 0.741 -2.074 1.261", "Si -0.164 -0.760 0.861", "O -1.388 -0.261 1.846", "O 0.984 0.425 1.252", "Si 2.587 0.466 1.577", "O 3.441 -0.104 0.296", "Si 3.425 -0.874 -1.148", "O 2.048 -0.533 -1.964", "Si 0.532 0.092 -2.004", "O -0.341 -0.466 -0.741", "O -0.504 2.776 0.714", "O -3.454 -0.774 -1.012", "O -1.715 -2.299 0.353", "O -2.631 1.849 -0.831", "H 0.372 -2.943 1.050", "H -1.159 0.502 2.399", "H 2.911 -0.359 2.759", "H 2.957 1.879 1.789", "H 4.573 -0.388 -1.938", "H 3.495 -2.333 -0.928", "H 0.624 1.565 -1.948", "H -0.118 -0.366 -3.245", "H 0.125 2.053 0.919", "H 0.002 3.396 0.167", "H -3.160 0.165 -0.904", "H -4.359 -0.797 -0.667", "H -2.411 -1.794 -0.155", "H -2.174 -2.647 1.134", "H -3.359 2.452 -0.624", "H -1.879 2.151 -0.266"], "intermediate 1": ["O -0.025 1.923 -0.261", "Si -1.264 1.103 0.490", "O -2.582 1.937 1.041", "O -0.480 0.903 1.970", "Si 0.914 0.975 2.791", "O 1.777 -0.411 2.585", "Si 1.804 -1.907 1.926", "O 0.543 -2.114 0.904", "Si -1.064 -1.967 0.619", "O -1.437 -0.477 0.068", "O 2.277 0.452 -0.752", "O -1.202 0.059 -3.352", "O -2.328 1.355 -1.339", "O 0.992 -1.268 -2.452", "H -0.197 2.256 -1.153", "H -2.529 2.130 1.990", "H 0.606 1.103 4.231", "H 1.757 2.099 2.329", "H 3.052 -2.077 1.158", "H 1.707 -2.900 3.018", "H -1.801 -2.235 1.875", "H -1.424 -2.931 -0.437", "H 1.520 1.042 -0.537", "H 2.924 1.026 -1.190", "H -1.802 -0.617 -3.701", "H -0.404 -0.441 -3.034", "H -1.917 0.877 -2.122", "H -2.523 2.260 -1.627", "H 1.509 -0.666 -1.860", "H 1.595 -1.487 -3.178"], "saddle 2": ["O 1.041 1.312 -0.914", "Si 1.037 1.363 0.785", "O 1.843 2.472 1.759", "O 2.456 0.294 0.802", "Si 2.752 -1.226 1.248", "O 1.859 -2.316 0.378", "Si 0.419 -3.038 0.138", "O -0.810 -1.940 0.287", "Si -1.205 -0.728 1.356", "O 0.083 0.225 1.583", "O -2.121 -1.411 -2.184", "O -0.301 2.533 0.647", "O -1.113 1.045 -2.460", "O -2.258 2.498 -0.914", "H 1.757 0.746 -1.236", "H 2.700 2.133 2.054", "H 2.454 -1.457 2.683", "H 4.169 -1.541 0.964", "H 0.224 -4.103 1.145", "H 0.363 -3.560 -1.239", "H -2.347 -0.018 0.750", "H -1.561 -1.342 2.652", "H -1.812 -2.042 -2.853", "H -1.714 -1.711 -1.345", "H -0.557 2.904 1.503", "H -1.465 2.552 -0.224", "H -1.474 0.115 -2.392", "H -0.253 1.059 -1.950", "H -2.375 3.386 -1.291", "H -1.790 1.797 -1.732"], "intermediate 2": ["O 1.056 1.212 -0.943", "Si 1.113 1.285 0.766", "O 2.001 2.362 1.705", "O 2.505 0.176 0.716", "Si 2.780 -1.355 1.137", "O 1.832 -2.413 0.287", "Si 0.361 -3.080 0.079", "O -0.822 -1.934 0.254", "Si -1.156 -0.746 1.373", "O 0.168 0.159 1.597", "O -1.982 -1.285 -2.229", "O -0.182 2.474 0.660", "O -1.039 1.110 -2.399", "O -2.327 2.644 -0.849", "H 1.734 0.613 -1.289", "H 2.860 1.996 1.959", "H 2.527 -1.596 2.579", "H 4.179 -1.700 0.799", "H 0.146 -4.135 1.092", "H 0.255 -3.599 -1.296", "H -2.291 0.015 0.817", "H -1.498 -1.394 2.656", "H -2.951 -1.302 -2.184", "H -1.675 -1.602 -1.353", "H -0.380 2.872 1.518", "H -1.538 2.633 -0.223", "H -1.433 0.167 -2.346", "H -0.174 1.122 -1.840", "H -2.404 3.557 -1.166", "H -1.668 1.743 -1.875"], "saddle 3": ["O -1.365 1.471 1.087", "Si 0.208 1.050 0.717", "O 0.792 1.736 2.194", "O 0.716 -0.526 1.052", "Si 0.232 -1.626 2.166", "O -1.403 -1.695 2.224", "Si -2.869 -1.414 1.553", "O -2.725 -1.020 -0.028", "Si -2.156 0.042 -1.141", "O -0.558 0.390 -0.885", "O 1.234 1.923 -0.286", "O 0.995 -0.472 -2.527", "O 1.936 1.978 -2.921", "O 2.680 -1.476 -0.737", "H -1.474 1.849 1.972", "H 1.696 1.490 2.433", "H 0.773 -2.934 1.744", "H 0.706 -1.262 3.517", "H -3.538 -0.329 2.298", "H -3.647 -2.667 1.621", "H -2.203 -0.642 -2.451", "H -2.991 1.256 -1.161", "H 1.833 2.499 0.211", "H 1.652 2.089 -1.980", "H 0.209 -0.059 -1.697", "H 1.700 -0.932 -1.986", "H 1.413 0.372 -2.863", "H 1.348 2.548 -3.438", "H 2.734 -2.442 -0.667", "H 2.071 -1.199 -0.019"], "the products' complex": ["O -0.941 1.145 0.413", "Si -0.293 1.431 -1.068", "O -1.326 1.070 -2.274", "O 1.060 0.518 -1.210", "Si 2.345 -0.173 -0.473", "O 1.831 -1.102 0.780", "Si 0.678 -2.202 1.173", "O -0.050 -2.750 -0.182", "Si -0.834 -2.750 -1.616", "O -1.945 -1.534 -1.676", "O 0.758 1.832 2.484", "O -2.966 -0.669 0.666", "O 0.072 3.006 -1.208", "O 1.811 3.689 0.737", "H -1.672 0.491 0.536", "H -1.629 0.132 -2.267", "H 3.244 0.858 0.080", "H 3.023 -1.020 -1.473", "H 1.337 -3.340 1.842", "H -0.324 -1.560 2.045", "H -1.490 -4.068 -1.752", "H 0.114 -2.493 -2.718", "H 1.333 1.074 2.671", "H 0.093 1.493 1.842", "H -3.862 -0.300 0.708", "H -2.893 -1.266 1.429", "H 0.730 3.353 -0.545", "H -2.455 -1.326 -0.852", "H 1.541 3.037 1.430", "H 2.709 3.426 0.481"]}, "run_times": ["search by a learned potential (OrbMol-v2) plus a model of solvation (30 atoms): 741 s on 32 vCPUs (AMD EPYC).", "convergence of saddles, with the descents to their ends, by B3LYP-D4 in C-PCM water, in PySCF, 5 runs (30 atoms): 662 to 1,383 s each on 16 vCPUs (AMD EPYC, Intel Xeon).", "relaxation of the lowest candidates by B3LYP-D4 in C-PCM water, in PySCF, 4 runs (30 atoms): 534 to 672 s each on 16 vCPUs (AMD EPYC).", "vibrations by B3LYP-D4 in C-PCM water, in PySCF, 7 runs (30 atoms): 745 to 1,460 s each on 32 vCPUs (AMD EPYC, Intel Xeon).", "search by a learned potential (OrbMol-v2) plus a model of solvation, 3 runs (12 to 21 atoms): 283 to 364 s each on 16 vCPUs (AMD EPYC).", "relaxation of the lowest candidates by B3LYP-D4 in C-PCM water, in PySCF, 2 runs (18 to 21 atoms): 248 to 342 s each on 8 vCPUs (AMD EPYC).", "vibrations by B3LYP-D4 in C-PCM water, in PySCF, 2 runs (18 to 21 atoms): 242 to 513 s each on 16 vCPUs (AMD EPYC).", "relaxation of the lowest candidates by B3LYP-D4 in C-PCM water, in PySCF, 2 runs (3 to 12 atoms): 17 to 133 s each on 4 vCPUs (AMD EPYC).", "vibrations by B3LYP-D4 in C-PCM water, in PySCF, 2 runs (3 to 12 atoms): 7 to 235 s each on 4 vCPUs (AMD EPYC, Intel Xeon).", "search by a learned potential (OrbMol-v2) plus a model of solvation (3 atoms): 10 s on 4 vCPUs (AMD EPYC).", "def2-TZVPD single points in PySCF, in four functionals in SMD water, and in ωB97M-V also in C-PCM and a vacuum, 7 runs (30 atoms): 675 to 1,165 s each on 8 vCPUs (AMD EPYC, Intel Xeon).", "def2-TZVPD single points in PySCF, in four functionals in SMD water, and in ωB97M-V also in C-PCM and a vacuum, 4 runs (3 to 21 atoms): 18 to 651 s each on 4 vCPUs (AMD EPYC, Intel Xeon)."]}